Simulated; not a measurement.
{"formula": "RbAgSeO4", "space_group": "P6_3", "property": "spin–orbit splittings at the band edges", "method": {"name": "r²SCAN with spin–orbit coupling", "program": "dft", "known_error": "In our tests on 11 semiconductors with no atom heavier than tellurium, r²SCAN's split-off energies were typically 5% under the measured ones (in Carrier and Wei, arXiv:cond-mat/0403409), while its gaps are usually too narrow, and its spin splittings have had only one test against measurement (Sakano et al., arXiv:1205.3005)."}, "notes": ["The bands, and so the gap, were made self-consistent with spin–orbit coupling, with no atom moved.", "Coordinates of k are in the reciprocal axes of the conventional cell.", "The remaining notes are on the crystal's structure and ground state.", "r²SCAN puts Cu's and Ag's filled d levels too high, so such a compound's gap is typically 0.8 to 1.5 eV too narrow, and can close."], "values": {"r²SCAN_gap_without_the_coupling_eV": 2.53, "r²SCAN_gap_with_the_coupling_eV": 2.48, "valence_top_at": "near k = (0.08, 0.46, 0.25)", "conduction_bottom_at": "Γ", "valence_spin_splitting_meV": 3, "conduction_spin_splitting_meV": 0, "conduction_spin_splitting_coefficient_α_eV_Å": "under 0.05"}, "structure": {"cell": {"a": 5.656, "c": 9.508}, "sites": [["Rb", "2a", 0, 0, 0], ["Ag", "2b", "1/3", "2/3", 0.2231], ["Se", "2b", "1/3", "2/3", 0.7974], ["O", "2b", "1/3", "2/3", 0.9702], ["O", "6c", 0.0885, 0.7214, 0.7396]], "relaxed_in": "r²SCAN", "starting_structure": "a calculated one, made by putting other elements into a structure from the Materials Project or the Crystallography Open Database and relaxing it with the learned potential PET-OMat"}, "ground_state": {"method": "r²SCAN", "program": "dft", "energy_above_hull_meV_per_atom": 19, "magnetic_order": "none"}, "notes_on_the_results": {"notes": ["Without the coupling, neither edge is a threefold level that lies clear of the other bands, so no split-off energy is given.", "Spins at the valence edge: the band's two branches lie 2.7 meV apart. The edge lies 0.189 Å⁻¹ from M, where time reversal makes them meet, and 4.1 meV higher than the band there. That is more than the splitting, so the edge has been moved by something else, and no linear coefficient describes it.", "Spins at the conduction edge: the band's two branches lie within 1 meV of each other. Near Γ they have no splitting that is linear in k, or one with a coefficient under 0.05 eV Å. The fit gives about 0.012, which is too small to be resolved here."]}, "run_times": {"this_property": ["r²SCAN+SOC single point with band energies (14 atoms, 48 k-points, with a search for the band edges over many further k-points): 45 s on 16 vCPUs (Intel Xeon)."]}}